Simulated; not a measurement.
{"formula": "Sc2RuIn", "space_group": "P4/mmm", "property": "core-level shift in X-ray photoemission", "of": {"line": "In 3d", "reference": "indium, in space group 139"}, "method": {"name": "r²SCAN without spin–orbit coupling, with a core electron lifted to the Fermi level on one atom in a supercell of 32 atoms, and the valence electrons relaxed (ΔSCF). Our own script subtracts the reference crystal's result", "program": "VASP 6.6.1", "known_error": "In our tests on 43 lines of metals it missed the measured shifts by 0.3 eV on average, and Pd's and Pt's in intermetallics were about 0.6 too high."}, "notes": ["A positive shift is a higher binding energy than the reference's. The initial-state part is from the level's depth in the ground state, and the screening part is positive where the hole is screened less well than in the reference. Satellites, vibrations and surfaces are left out.", "The level's depth is from the crystal's own cell, and the screening part from two runs of the supercell with the same settings, with the hole and without. There the hole's atom is a species of its own, and the others may have softer PAW files.", "The reference was calculated at its measured structure."], "structure": {"cell": {"a": 3.297, "c": 7.113}, "sites": [["Sc", "2g", 0, 0, 0.2117], ["Ru", "1c", 0.5, 0.5, 0], ["In", "1d", 0.5, 0.5, 0.5]], "relaxed_in": "r²SCAN", "starting_structure": "a measured one from the Crystallography Open Database"}, "values": {"binding_energy_from_the_fermi_level_eV": 443.61, "binding_energy_shift_eV": -0.29, "initial_state_part_eV": -0.24, "screening_part_eV": -0.05, "counted_from": "the Fermi level", "reference_counted_from": "the Fermi level"}, "ground_state": {"method": "r²SCAN", "program": "our DFT code", "energy_above_hull_meV_per_atom": 0, "magnetic_order": "none"}, "run_times": {"this_property": ["VASP, r²SCAN ground state with its core levels, 2 runs: 42 s (1 atom, 20×20×20 k-mesh) and 1.8 min (4 atoms, 2,700 k-points) on 16 vCPUs (AMD EPYC).", "VASP, r²SCAN ΔSCF core-level binding energy from a ground state and a core-hole run, 2 runs (75 k-points): 4.8 min (27 atoms) and 6.5 min (32 atoms) on 16 vCPUs (AMD EPYC).", "Together these used 3.7 vCPU-hours.", "Its runs, timed or not, include those on its reference."]}}